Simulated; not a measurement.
{"formula": "Mn3Co3Ga2", "space_group": "Pmmm", "property": "orbital make-up of the electronic states", "method": {"name": "r²SCAN, with Löwdin's projections of the states", "program": "our DFT code", "known_error": "In our tests on 61 crystals, our DFT code and VASP agreed within 0.05 eV on a centre and 1 point on a share nine times in ten, but another choice of orbitals often changes a share by 10 to 60% of itself, and typically moves a centre by 0.1 eV, or by 0.3 for an early metal's d and 0.7 for a metal's p."}, "notes": ["Our DFT code projects the states on free atoms' orbitals, made orthogonal by Löwdin's method, and our own script averages over energy, so counts and shares are approximate.", "A shell's centre is the mean energy of the middle 80% of its filled states, over all its element's atoms, and its marks are the means around their 10% and 90% points. Its count includes its share of the bonds, so a formally empty shell has one too.", "Energies are from the Fermi level, and states are counted down to −12 eV, or −17 for Ga 4s and Ga 4p. A shell may have gaps between its marks, so its centre is a mean and needn't be a level. Weight in a distant band can pull a mark far out, and the centre too.", "Densities of states are of both spins, and are converged to about 5%, except beside narrow peaks and in dips. Those at the Fermi level are averaged over about 0.1 eV, so beside a steep edge they take in its tail.", "The rest of the states lies in shells that aren't named, such as most elements' outer s, or in no orbital, as between the atoms. Most metals' empty p shells aren't projected on, so their neighbours' counts and shares take in part of that weight.", "The remaining notes are on the crystal's structure and ground state.", "r²SCAN puts the magnetic metals Cr, Fe and Co too low in energy beside many of their compounds, so one that has been made can seem unstable, most of all where that element is among its competing phases.", "r²SCAN can give a metal moments that are too large, or that the real one lacks, and can choose the wrong order.", "r²SCAN's large moments on Mn made several metals' volumes over 5% too large in our tests."], "caution": "The crystal's structure or ground state is in some doubt; see the notes after the results.", "values": {"filled_shells": {"Mn 3d": {"electrons_per_atom": 5.7, "centre_eV": -2.85, "lower_mark_eV": -4.8, "upper_mark_eV": -1.2}, "Co 3d": {"electrons_per_atom": 7.8, "centre_eV": -2.71, "lower_mark_eV": -4.6, "upper_mark_eV": -1.2}, "Ga 4s": {"electrons_per_atom": 1.3, "centre_eV": -7.61, "lower_mark_eV": -9.7, "upper_mark_eV": -2.8}, "Ga 4p": {"electrons_per_atom": 2.8, "centre_eV": -3.93, "lower_mark_eV": -6.9, "upper_mark_eV": -1.2}}, "states_at_the_fermi_level_per_eV_per_atom": 0.53, "mean_states_per_eV_per_atom_in_ranges_from_the_fermi_level": {"−1.5 to 0 eV": 0.63, "−0.3 to 0 eV": 0.34, "0 to 0.3 eV": 0.61, "0 to 1.5 eV": 0.74}, "shares_at_the_fermi_level_percent": {"Mn 3d": 41, "Co 3d": 34, "Ga 4p": 14, "Ga 4s": 1, "the rest": 10}, "states_at_the_fermi_level_per_eV_per_atom_of_its_element": {"Mn 3d": 0.58, "Co 3d": 0.49, "Ga 4s": 0.018, "Ga 4p": 0.29}}, "structure": {"cell": {"a": 3.832, "b": 3.508, "c": 7.598}, "sites": [["Mn", "1a", 0, 0, 0], ["Mn", "2s", 0.5, 0, 0.2618], ["Co", "1c", 0, 0, 0.5], ["Co", "1f", 0.5, 0.5, 0], ["Co", "1h", 0.5, 0.5, 0.5], ["Ga", "2r", 0, 0.5, 0.2572]], "relaxed_in": "r²SCAN", "starting_structure": "a calculated one from the Alexandria database"}, "ground_state": {"method": "r²SCAN", "program": "our DFT code", "energy_above_hull_meV_per_atom": 41, "magnetic_order": "ferromagnetic", "kind_of_order_is_decided_in_this_method": false}, "notes_on_the_results": {"notes": ["Within 1.5 eV of the Fermi level the density of states, per eV and atom and averaged over about 0.1 eV, is highest (1.26) at −1.40 eV. Within 1.5 eV of the Fermi level it is lowest (0.24) at −0.30 eV.", "The remaining notes are on the crystal's structure and ground state.", "The crystal's relaxation moved far from the starting structure.", "The magnetic order is undecided, since the lowest states are too close to rank with confidence."]}, "run_times": {"this_property": ["Our DFT code, r²SCAN single point with density of states (8 atoms, 450 k-points, 2,907-point k-mesh for the density of states, spin-polarised): 48 s on 16 vCPUs (AMD EPYC)."]}}